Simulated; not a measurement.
{"formula": "Ru2IrGa3", "space_group": "P4/mmm", "property": "Bader charges", "method": {"name": "r²SCAN, with Bader's analysis of the density", "program": "our DFT code", "known_error": "In our tests on over 100 crystals, our DFT code's and VASP's mean charges of an element differed by 0.01 e in the median, and by about 0.3 e at most, in perchlorates, where our DFT code's match a calculation with all the electrons."}, "notes": ["Sites are numbered by element in the order of the structure's list, and are given only where an element's atoms differ by 0.05 e or more.", "A Bader charge is not an oxidation state: in a salt it's usually smaller, and in an alloy it also counts how the atoms share the space.", "Our own script averages the atoms' charges, and gives any maximum of the density on a bond between two like atoms of a non-metal or metalloid to those atoms.", "Electrons between the atoms, as in an electride, count as an atom's unless the density has a maximum there.", "The values leave out spin–orbit coupling."], "structure": {"cell": {"a": 2.998, "c": 9.051}, "sites": [["Ru", "2g", 0, 0, 0.3336], ["Ir", "1a", 0, 0, 0], ["Ga", "1d", 0.5, 0.5, 0.5], ["Ga", "2h", 0.5, 0.5, 0.1728]], "relaxed_in": "r²SCAN", "starting_structure": "a calculated one from the Alexandria database"}, "values": {"mean_charges_e": {"Ru": -0.58, "Ir": -0.9, "Ga": 0.68}, "charges_of_unlike_sites_e": {"Ga1": 0.58, "Ga2": 0.74}, "mean_basin_volumes_Å3": {"Ru": 16.0, "Ir": 18.2, "Ga": 10.4}}, "ground_state": {"method": "r²SCAN", "program": "our DFT code", "energy_above_hull_meV_per_atom": 20, "magnetic_order": "none"}, "run_times": {"this_property": ["Our DFT code, r²SCAN single point with Bader charges (6 atoms, 1,152 k-points): 21 s on 4 vCPUs (AMD EPYC)."]}}